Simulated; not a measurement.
{"formula": "Ag2MgGeO4", "space_group": "I-4", "property": "elastic stiffness", "method": {"name": "r²SCAN, from the stresses under strains of about 1% with the atoms relaxed, at 0 K", "program": "dft", "known_error": "In our tests of r²SCAN on semiconductors and insulators without moments, the bulk modulus was typically 6% from the measured one (167 crystals), and the shear modulus 4%, mostly too high (57)."}, "notes": ["The constants are the independent ones, in Voigt's notation, with x along a and y in the plane of a and b.", "The first three moduli are a polycrystal's, as Hill's means of Reuss's and Voigt's bounds, and they give the sound speeds and the Debye temperature. The hydrostatic bulk modulus is a single crystal's, in the limit of zero pressure. The minimum conductivity is Cahill's estimate of what vibrations alone would carry in the same solid fully disordered, at high temperature, and isn't the crystal's.", "An elastically stable crystal can still have unstable vibrations.", "The remaining notes are on the crystal's structure and ground state.", "r²SCAN puts Cu's and Ag's filled d levels too high, so such a compound's gap is typically 0.8 to 1.5 eV too narrow, and can close."], "caution": "Some of these results are doubtful; see the notes after them.", "values": {"bulk_modulus_GPa": 103, "shear_modulus_GPa": 12.3, "young_modulus_GPa": 35.4, "poisson_ratio": 0.44, "elastically_stable": true, "elastic_constants_GPa": {"C11": 124, "C12": 112, "C13": 91.8, "C33": 107, "C44": 9.3, "C66": 33.3, "C16": -2.0}, "density_g_per_cm3": 5.7, "hydrostatic_bulk_modulus_GPa": 102, "bulk_modulus_bounds_GPa": [102, 105], "shear_modulus_bounds_GPa": [10.2, 14.4], "universal_anisotropy_index": 2.1, "bulk_over_shear_modulus": 8.43, "young_moduli_along_x_y_z_GPa": [20.5, 20.5, 35.9], "linear_compressibilities_along_x_y_z_per_TPa": [1.85, 1.85, 6.15], "longitudinal_sound_speed_km_per_s": 4.58, "transverse_sound_speed_km_per_s": 1.47, "mean_sound_speed_km_per_s": 1.67, "debye_temperature_K": 208, "minimum_lattice_thermal_conductivity_W_per_m_K": 0.73}, "structure": {"cell": {"a": 5.054, "c": 8.599}, "sites": [["Ag", "2a", 0, 0, 0], ["Ag", "2c", 0, 0.5, 0.25], ["Mg", "2b", 0, 0, 0.5], ["Ge", "2d", 0, 0.5, 0.75], ["O", "8g", 0.1624, 0.2665, 0.6324]], "relaxed_in": "r²SCAN", "starting_structure": "a calculated one from the Alexandria database"}, "ground_state": {"method": "r²SCAN", "program": "dft", "energy_above_hull_meV_per_atom": 42, "magnetic_order": "none"}, "notes_on_the_results": {"notes": ["The crystal is so anisotropic that its polycrystal's shear modulus, and what follows from that, is only a rough guide."]}, "run_times": {"this_property": ["r²SCAN relaxation in a fixed cell for the elastic constants, 5 runs (8 atoms, 8×8×8 k-mesh): from 13 s (2 steps) to 2.7 min (5 steps) on 4 vCPUs, summing to 6.4 min.", "r²SCAN single point for the elastic constants (8 atoms, 8×8×8 k-mesh): 8 s on 4 vCPUs (AMD EPYC 9R45).", "Together these used 26 vCPU-minutes."]}}